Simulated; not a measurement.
{"formula": "AuGaSn3", "space_group": "C2/c", "property": "relaxed structure and formation energy", "method": {"name": "r²SCAN", "program": "dft", "known_error": "On alloys and other crystals with few anions or none in our tests, it missed measured formation enthalpies by 0.05 eV per atom and volumes by 1.5% on average. Its competing phases and elements may have used any of our builds. Put on one zero, their energies agreed within 0.13 meV per atom in nine of ten, but about one magnetic run in fifty ended in another state."}, "notes": ["A learned potential took the relaxation's first steps, and DFT finished it. No distortion of lower symmetry was looked for, except any that an order of spins or orbitals brings, so the crystal may be unstable against one.", "The values with spin–orbit coupling rest on a further run, with no atom moved. All the others leave it out.", "The hull is built from a list of measured and predicted phases of these elements, in the same method. Most of those were relaxed by a learned potential and then loosely by DFT, which in a few left the potential's cell as it was.", "In our tests the cohesive energies of 22 transition metals missed by 0.4 eV per atom on average, and a compound carries its elements' errors in proportion.", "The states at the Fermi level are averaged over about 0.1 eV.", "A label such as Au1 counts that element's sites, in the structure's order.", "The formation energy is relative to fcc Au, α-Ga and grey Sn.", "Our list of phases has no other structure of this formula, so none was compared.", "r²SCAN puts grey tin, the reference for Sn, about 0.1 eV per atom too far below white tin, the metal (against the real difference in Mehl et al., arXiv:2010.07168). So a metal's formation energy can be about 0.1 eV too high for each Sn atom, as our fit to measured intermetallics also finds, with a wide scatter. That changes its energy above the hull only where elemental Sn is a competing phase."], "structure": {"cell": {"a": 12.166, "b": 6.666, "c": 12.371, "beta": 106.23}, "sites": [["Au", "4c", 0.25, 0.25, 0], ["Au", "4e", 0, 0.2401, 0.25], ["Ga", "8f", 0.1065, 0.0705, 0.6679], ["Sn", "8f", 0.0291, 0.2768, 0.0225], ["Sn", "8f", 0.1529, 0.4269, 0.7928], ["Sn", "8f", 0.218, 0.1192, 0.3917]], "relaxed_in": "r²SCAN", "before_relaxation": {"source": "a calculated one from the Alexandria database", "space_group": "C2/c", "cell": {"a": 12.092, "b": 6.883, "c": 12.401, "beta": 106.38}, "sites": [["Au", "4c", 0.25, 0.25, 0], ["Au", "4e", 0, 0.2318, 0.25], ["Ga", "8f", 0.1048, 0.0683, 0.6667], ["Sn", "8f", 0.0267, 0.2845, 0.024], ["Sn", "8f", 0.1457, 0.4262, 0.7911], ["Sn", "8f", 0.2229, 0.1149, 0.3953]]}}, "values": {"formation_energy_eV_per_atom": 0.025, "energy_above_hull_meV_per_atom": 123, "cohesive_energy_eV_per_atom": 3.18, "band_gap_eV": 0.0, "states_at_fermi_level_per_eV_per_atom": 0.42, "unenhanced_sommerfeld_coefficient_mJ_per_K2_per_mol_of_atoms": 0.99, "density_g_per_cm3": 8.59, "volume_Å3_per_atom": 24.08, "magnetic_order": "none", "formation_energy_with_spin_orbit_eV_per_atom": 0.019, "band_gap_with_spin_orbit_eV": 0.0, "states_at_fermi_level_with_spin_orbit_per_eV_per_atom": 0.4, "dimensions_of_bonding": 3, "is_polar": false, "nearest_neighbours_Å": {"Au–Sn": 2.77, "Au–Ga": 2.78}, "neighbours": {"Au1": "6 Sn (2 at 2.77 and 4 at 2.78 Å) [octahedron, angles 84 to 96°]", "Au2": "2 Ga at 2.78 Å and 6 Sn (2 at 2.85, 2 at 2.86 and 2 at 2.94 Å)", "Ga": "1 Au at 2.78 Å and 6 Sn at 2.80 to 3.20 Å", "Sn1": "2 Au at 2.78 and 2.94 Å, 2 Ga at 2.83 and 2.92 Å and 7 Sn (1 at 3.07 and 6 at 3.61 to 3.81 Å)", "Sn2": "2 Au at 2.77 and 2.85 Å, 2 Ga at 2.80 and 2.99 Å and 3 Sn (1 at 3.13, 1 at 3.28 and 1 at 3.57 Å)", "Sn3": "2 Au at 2.78 and 2.86 Å, 2 Ga at 3.00 and 3.20 Å and 4 Sn at 3.11 to 3.61 Å"}, "shortest_distances_of_other_pairs_Å": {"Ga–Ga": 3.71}, "lowest_mixture_of_other_formulas": [{"formula": "Au2Ga2Sn", "space_group": "P6_3/mmc", "share_of_atoms": 0.5, "formation_energy_eV_per_atom": -0.197, "structure_is_by_analogy": true}, {"formula": "Sn", "share_of_atoms": 0.5}], "energy_above_that_mixture_meV_per_atom": 123}, "notes_on_the_results": {"notes": ["No moments survive from a start with parallel spins."]}, "run_times": {"relaxation_and_ground_state": ["The learned potential PET-MAD, first guess at the structure, which DFT may not use (20 atoms): 12 s on 4 vCPUs (Intel Xeon).", "r²SCAN single point (20 atoms, 24 k-points, spin-polarised): 31 s on 4 vCPUs (Intel Xeon).", "r²SCAN single point, 3 runs (20 atoms): from 11 s (72 k-points, light settings) to 45 s (192 k-points) on 16 vCPUs (Intel Xeon), summing to 74 s.", "r²SCAN relaxation, 2 runs (20 atoms): 58 s (100 k-points, 6 steps) and 64 s (192 k-points, 4 steps) on 16 vCPUs (Intel Xeon).", "r²SCAN single point with band energies (20 atoms, 100 k-points, bands at 161 k-points): 69 s on 16 vCPUs (Intel Xeon).", "r²SCAN single point with density of states (20 atoms, 50 k-points, 400-point k-mesh for the density of states): 44 s on 16 vCPUs (Intel Xeon).", "r²SCAN+SOC single point with density of states (20 atoms, 50 k-points, 400-point k-mesh for the density of states): 1.7 min on 16 vCPUs (Intel Xeon).", "Together these used 1.9 vCPU-hours."]}}